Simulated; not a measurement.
{"material": "amorphous Al₉₀Y₁₀", "nominal_atomic_percent": {"Al": 90.0, "Y": 10.0}, "how_its_cells_were_made": "The learned potential PET-MAD-S 1.6 cooled 6 melts of about 100 atoms (starting temperature 1500 to 1600 K) at 16 to 17 K/ps, with its pressure corrected to DFT's, to 45% of their starting temperature, and then to 300 K in a few ps. VASP, in r²SCAN at one k-point, without spin, then relaxed each glass's atoms and volume at 0 K. So fast a quench leaves more disorder than a real glass has, and the composition may really crystallise or unmix.", "cell": "Number 5 of 6. One cell's values scatter about the glass's.", "atoms_in_the_cell": {"Al": 90, "Y": 10}, "structure": {"method": "A learned potential's quench, relaxed in r²SCAN by VASP.", "cubic_cell_side_angstrom": 12.17, "positions_angstrom": {"Al": [[7.93, 10.27, 8.78], [6.99, 11.79, 3.79], [1.85, 9.99, 4.16], [9.44, 0.6, 2.97], [1.54, 6.32, 10.03], [0.29, 3.97, 1.54], [8.81, 6.11, 7.48], [10.04, 5.19, 0.75], [10.11, 3.55, 2.92], [2.8, 7.42, 0.09], [8.7, 0.38, 7.97], [10.84, 7.35, 5.78], [11.89, 5.12, 7.13], [5.83, 12.09, 8.8], [11.33, 8.91, 3.7], [11.35, 6.17, 3.08], [8.67, 1.29, 5.44], [11.66, 11.55, 4.08], [0.5, 2.08, 12.01], [2.41, 5.66, 2.31], [3.78, 3.28, 4.47], [8.91, 7.69, 3.88], [5.45, 10.43, 1.84], [3.07, 10.14, 0.26], [11.97, 1.61, 2.68], [2.98, 0.78, 12.14], [4.63, 8.02, 5.76], [6.3, 4.33, 12.03], [3.17, 6.74, 7.77], [2.25, 4.35, 6.41], [7.34, 8.42, 6.85], [4.46, 6.45, 10.32], [0.46, 7.61, 7.92], [1.24, 11.74, 7.99], [3.84, 11.55, 7.06], [9.95, 8.46, 8.0], [7.4, 3.64, 5.44], [8.29, 2.77, 1.0], [4.84, 3.83, 2.14], [4.38, 10.72, 4.5], [2.88, 4.2, 8.91], [0.26, 8.56, 11.67], [4.43, 0.7, 2.79], [7.77, 9.65, 11.96], [5.52, 4.1, 9.42], [6.63, 9.17, 4.31], [2.49, 9.29, 6.94], [1.83, 1.69, 9.79], [5.26, 1.19, 5.39], [7.96, 4.91, 9.84], [5.44, 1.77, 0.54], [6.54, 2.24, 7.59], [1.53, 11.75, 1.96], [10.89, 10.83, 8.54], [1.04, 3.99, 4.08], [10.08, 3.38, 10.97], [4.97, 6.31, 1.17], [9.33, 11.61, 10.7], [2.4, 2.41, 2.19], [7.73, 7.73, 9.65], [4.97, 4.46, 6.56], [6.85, 2.22, 3.22], [6.52, 11.1, 6.43], [6.88, 6.27, 5.38], [10.11, 9.19, 10.64], [7.89, 6.62, 12.04], [3.51, 2.04, 7.41], [0.23, 3.92, 9.78], [8.78, 10.11, 2.43], [0.05, 9.81, 6.22], [9.69, 5.06, 5.1], [2.17, 9.01, 9.83], [7.6, 0.01, 0.95], [3.76, 8.45, 2.8], [3.27, 11.45, 9.85], [0.64, 2.46, 7.46], [10.29, 1.0, 0.37], [11.07, 1.29, 9.53], [4.46, 1.8, 10.11], [0.39, 6.16, 0.31], [5.98, 6.38, 8.03], [11.31, 10.41, 1.4], [11.2, 2.68, 5.19], [1.11, 8.17, 2.1], [6.92, 8.13, 1.87], [11.13, 0.46, 6.58], [5.33, 8.59, 11.8], [10.02, 7.88, 1.21], [4.6, 5.93, 3.96], [5.55, 11.36, 11.38]], "Y": [[5.04, 9.15, 8.78], [9.64, 3.22, 7.76], [9.27, 10.35, 5.59], [7.59, 5.21, 2.68], [7.48, 1.83, 10.44], [0.42, 11.41, 11.05], [1.98, 0.89, 4.98], [2.98, 4.17, 11.88], [1.64, 7.0, 4.98], [10.58, 6.32, 10.11]]}}, "density": {"method": "The volume that VASP's r²SCAN gave after the learned potential's quench.", "known_error": "Against 31 measured amorphous metals it was 3% high on average, and its root-mean-square error in a change was 9%.", "g_per_cm3": 3.06}, "resistivity": {"method": "Calculated by the Kubo–Greenwood formula, in r²SCAN without spin, by our plane-wave PAW DFT code, at 500 eV on a shifted 3×3×3 mesh. The formula's delta function is broadened to a half-width of 0.1 eV at 1/e of its height. The conductivity is averaged over the axes. The structure is VASP's relaxed one, with no thermal motion, so the temperature enters only by the Fermi function. Spin–orbit coupling, localisation beyond the cell, and a real sample's impurities, voids and surfaces are left out.", "known_error": "It narrowly missed our bar on 93 measured amorphous metals with under 40% of Mn, Fe and Co. It was about 10% low on average, and the root-mean-square error of the logarithm was 26% (32% among films), against 53% for one constant. By a split made afterwards, the 71 that are based on transition metals give 21% against 28%, with 83% of clearly different pairs in the right order, where our bar is 85%. All ten that measure over 300 µΩ cm came out at 0.4 to 0.7 of that. Only one of the 93 held nitrogen, and none was a boride or phosphide of an early transition metal.", "cautions": ["Some of these results are doubtful; see the notes after them."], "at_300_k_microohm_cm": 55.4, "at_other_broadenings_microohm_cm": {"0.05 eV": 54.2, "0.2 eV": 57.1, "0.4 eV": 56.9}, "notes_on_the_results": {"cautions": ["Among the 16 checked alloys that were calculated at under 100 µΩ cm, one constant did nearly as well as this method (27% against 24%), and so good a conductor can need a larger cell."]}}, "density_of_states": {"method": "Our sums over the same levels, in r²SCAN without spin, by our plane-wave PAW DFT code, each broadened by exp(−x²/s²) with s = 0.15 eV, and counting both spins.", "known_error": "It wasn't checked against measurements. A measured Sommerfeld coefficient is larger than the bare one, by the electrons' coupling to vibrations and spins.", "at_the_fermi_level_per_ev_and_atom": 0.4}, "run_times": ["r²SCAN ground state and Kubo–Greenwood sums in our DFT code (100 atoms): 80 s on 16 vCPUs (AMD EPYC)."]}